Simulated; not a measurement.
{"formula": "Y2Rh4Ga5", "space_group": "Fmmm", "property": "Bader charges", "method": {"name": "r²SCAN, with Bader's analysis of the density", "program": "our DFT code", "known_error": "In our tests on over 100 crystals, our DFT code's and VASP's mean charges of an element differed by 0.01 e in the median, and by about 0.3 e at most, in perchlorates, where our DFT code's match a calculation with all the electrons."}, "notes": ["Sites are numbered by element in the order of the structure's list, and are given only where an element's atoms differ by 0.05 e or more.", "A Bader charge is not an oxidation state: in a salt it's usually smaller, and in an alloy it also counts how the atoms share the space.", "Our own script averages the atoms' charges, and gives any maximum of the density on a bond between two like atoms of a non-metal or metalloid to those atoms.", "Electrons between the atoms, as in an electride, count as an atom's unless the density has a maximum there."], "values": {"mean_charges_e": {"Y": 1.77, "Rh": -1.06, "Ga": 0.15}, "charges_of_unlike_sites_e": {"Ga1": 0.23, "Ga2": 0.24, "Ga3": 0.01}, "mean_basin_volumes_Å3": {"Y": 16.3, "Rh": 21.2, "Ga": 15.7}}, "structure": {"cell": {"a": 5.302, "b": 9.488, "c": 15.566}, "sites": [["Y", "8i", 0, 0, 0.3481], ["Rh", "16m", 0, 0.1586, 0.1264], ["Ga", "4a", 0, 0, 0], ["Ga", "8e", 0.25, 0.25, 0], ["Ga", "8f", 0.25, 0.25, 0.25]], "relaxed_in": "r²SCAN", "starting_structure": "a calculated one from the Alexandria database"}, "ground_state": {"method": "r²SCAN", "program": "our DFT code", "energy_above_hull_meV_per_atom": 93, "magnetic_order": "none"}, "run_times": {"this_property": ["Our DFT code, r²SCAN single point with Bader charges (11 atoms, 480 k-points): 71 s on 4 vCPUs (Intel Xeon)."]}}